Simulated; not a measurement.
{"formula": "Ti3TaNi2", "space_group": "P4/mmm", "property": "optical response and colour of a metal", "method": {"name": "r²SCAN", "program": "dft", "known_error": "In our tests on 21 metals, its reflectance near 633 nm missed the measured one by 4 percentage points in the median, but by 19 to 28 in copper, TiN and AuAl₂, and in an earlier test by 38 in VN."}, "notes": ["The spectrum is that of independent particles, without local fields or spin–orbit coupling. The free electrons' damping isn't calculated, but taken as 0.1 eV. The transitions between bands are smeared by 0.1 eV, and their lifetimes, which would smooth peaks and dips, are left out.", "A reflectance is a flat surface's at normal incidence, and the colour is that of its mirror reflection in daylight. They and ε are means over polarisations. The film is free-standing and has that mean ε, and the sunlight is AM1.5G. The sphere is far smaller than the wavelength, and a value for a range is a mean over photon energy. The dip is the lowest clear local minimum from 390 to 750 nm, and its place is only rough.", "The lowest plasmon is taken as the first energy at which ε₁ rises through zero with an ε₂ under 2, or under 5 if that zero is sharp. The strongest peak of energy loss can lie far higher. Over 8 eV ε₁ often grazes zero, so the plasmon can be many eV wide, and another zero could have counted. Its energy hasn't been tested against measurement."], "values": {"unscreened_plasma_energy_of_free_electrons_eV": 3.73, "least_unscreened_plasma_energy_over_polarisations_eV": 3.08, "polarisation_of_plasmon_and_onset": "across c", "lowest_plasmon_eV": 17.06, "interband_onset_eV": null, "reflectance_percent": {"450 nm": 48, "550 nm": 48, "633 nm": 56, "650 nm": 59}, "permittivity_at_633_nm": {"ε1": -4.9, "ε2": 16}, "dip_in_reflectance": {"wavelength_nm": 530, "reflectance_percent": 48}, "interband_ε2": {"0.5 eV": 113, "0.75 eV": 70, "1 eV": 47, "1.25 eV": 36, "1.5 eV": 29, "2 eV": 15, "3 eV": 18, "5 eV": 12}, "plasmonic_quality_−ε1/ε2_at_633_nm": 0.31, "colour_CIELAB": {"L*": 76, "a*": 4, "b*": 1, "C*": 4}, "sunlight_absorbed_by_an_opaque_piece_percent": 38, "daylight_through_a_10_nm_film_percent": 28, "width_of_hyperbolic_range_eV": 0.0, "absorption_of_a_small_sphere_in_water_um2_per_um3": {"400 to 700 nm": 14, "700 to 1350 nm": 4.4}, "mean_interband_ε2_from_800_to_2500_nm": 54}, "structure": {"cell": {"a": 2.955, "c": 10.167}, "sites": [["Ti", "1a", 0, 0, 0], ["Ti", "2g", 0, 0, 0.3028], ["Ta", "1d", 0.5, 0.5, 0.5], ["Ni", "2h", 0.5, 0.5, 0.1469]], "relaxed_in": "r²SCAN", "starting_structure": "a calculated one from the Alexandria database"}, "ground_state": {"method": "r²SCAN", "program": "dft", "energy_above_hull_meV_per_atom": 60, "magnetic_order": "none"}, "notes_on_the_results": {"notes": ["The free electrons' plasma energy is 3.73 eV (4.0 across c and 3.1 along c). The plasmon is given for light polarised across c, where the crystal conducts best. That polarisation's ε₁ first rises through zero at 2.25 eV, but with an ε₂ of 14 that is too damped to count as a plasmon. The lowest zero that is sharp, or has little loss, is the plasmon at 17.06 eV.", "For light polarised across c, the ε₂ of the transitions between bands is already over 1 at 0.3 eV, the lowest energy that is looked at, so no onset is given. A clear window, in which it stays under 1 just above the plasmon, is looked for only where the plasmon lies under 5 eV.", "At 633 nm, by axis, ε is −8.0 + 17i across c and 1.1 + 13i along c. Depending on the polarisation, it reflects 62% across c and 45% along c, a contrast of 17 points.", "The absorption of a small sphere of it in water has no strong, clear peak between 0.5 and 5 eV, but rises to 39 μm² per μm³ by 5 eV. The sphere's plasmon needs ε₁ near −3.5 and a small ε₂.", "From 1.93 eV to 2.25 eV, ε₁ is negative for one polarisation and positive for another, and that is the widest of several such stretches. But to count as hyperbolic it has to be larger in size than ε₂ in both, and no such range is 0.05 eV wide. Within that stretch it comes nearest at 2.06 eV, where ε is −4.6 + 15i across c and 4.3 + 15i along c."]}, "run_times": {"this_property": ["r²SCAN single point with independent-particle optics (6 atoms, 726 k-points, 363-point k-mesh for the optics, 102 bands, k·p interpolation between the k-points): 58 s on 4 vCPUs (Intel Xeon)."]}}